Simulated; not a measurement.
{"formula": "YMn6Co6", "space_group": "Immm", "property": "Bader charges", "method": {"name": "r²SCAN, with Bader's analysis of the density", "program": "our DFT code", "known_error": "In our tests on over 100 crystals, our DFT code's and VASP's mean charges of an element differed by 0.01 e in the median, and by about 0.3 e at most, in perchlorates, where our DFT code's match a calculation with all the electrons."}, "notes": ["Sites are numbered by element in the order of the structure's list, and are given only where an element's atoms differ by 0.05 e or more.", "A Bader charge is not an oxidation state: in a salt it's usually smaller, and in an alloy it also counts how the atoms share the space.", "Our own script averages the atoms' charges, and gives any maximum of the density on a bond between two like atoms of a non-metal or metalloid to those atoms.", "Electrons between the atoms, as in an electride, count as an atom's unless the density has a maximum there.", "The remaining notes are on the crystal's structure and ground state.", "r²SCAN puts the magnetic metals Cr, Fe and Co too low in energy beside many of their compounds, so one that has been made can seem unstable, most of all where that element is among its competing phases.", "r²SCAN can give a metal moments that are too large, or that the real one lacks, and can choose the wrong order.", "r²SCAN's large moments on Mn made several metals' volumes over 5% too large in our tests."], "values": {"mean_charges_e": {"Y": 1.65, "Mn": 0.26, "Co": -0.53}, "charges_of_unlike_sites_e": {"Mn1": 0.32, "Mn2": 0.26, "Mn3": 0.19, "Co1": -0.48, "Co2": -0.56}, "mean_basin_volumes_Å3": {"Y": 14.4, "Mn": 13.0, "Co": 13.8}}, "structure": {"cell": {"a": 4.753, "b": 8.742, "c": 8.446}, "sites": [["Y", "2a", 0, 0, 0], ["Mn", "4g", 0, 0.3483, 0], ["Mn", "4i", 0, 0, 0.3493], ["Mn", "4j", 0.5, 0, 0.222], ["Co", "4h", 0, 0.2764, 0.5], ["Co", "8k", 0.25, 0.25, 0.25]], "relaxed_in": "r²SCAN", "starting_structure": "a calculated one from the Materials Project"}, "ground_state": {"method": "r²SCAN", "program": "our DFT code", "energy_above_hull_meV_per_atom": 119, "magnetic_order": "ferrimagnetic"}, "run_times": {"this_property": ["Our DFT code, r²SCAN single point with Bader charges (13 atoms, 540 k-points, spin-polarised): 53 s on 16 vCPUs (AMD EPYC)."]}}